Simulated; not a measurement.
{"formula": "Au8GaSb2", "space_group": "C2/m", "property": "Bader charges", "method": {"name": "r²SCAN, with Bader's analysis of the density", "program": "our DFT code", "known_error": "In our tests on over 100 crystals, our DFT code's and VASP's mean charges of an element differed by 0.01 e in the median, and by about 0.3 e at most, in perchlorates, where our DFT code's match a calculation with all the electrons."}, "notes": ["Sites are numbered by element in the order of the structure's list, and are given only where an element's atoms differ by 0.05 e or more.", "A Bader charge is not an oxidation state: in a salt it's usually smaller, and in an alloy it also counts how the atoms share the space.", "Our own script averages the atoms' charges, and gives any maximum of the density on a bond between two like atoms of a non-metal or metalloid to those atoms.", "Electrons between the atoms, as in an electride, count as an atom's unless the density has a maximum there.", "The values leave out spin–orbit coupling."], "values": {"mean_charges_e": {"Au": -0.26, "Ga": 0.74, "Sb": 0.66}, "charges_of_unlike_sites_e": {"Au1": -0.11, "Au2": -0.37, "Au3": -0.17, "Au4": -0.38}, "mean_basin_volumes_Å3": {"Au": 21.0, "Ga": 15.0, "Sb": 22.5}}, "structure": {"cell": {"a": 18.418, "b": 3.739, "c": 6.653, "beta": 95.6}, "sites": [["Au", "4i", 0.0768, 0, 0.4583], ["Au", "4i", 0.1798, 0, 0.1772], ["Au", "4i", 0.3076, 0, 0.5058], ["Au", "4i", 0.4811, 0, 0.2588], ["Ga", "2a", 0, 0, 0], ["Sb", "4i", 0.3376, 0, 0.1116]], "relaxed_in": "r²SCAN", "starting_structure": "a calculated one from the Alexandria database"}, "ground_state": {"method": "r²SCAN", "program": "our DFT code", "energy_above_hull_meV_per_atom": 69, "magnetic_order": "none"}, "run_times": {"this_property": ["Our DFT code, r²SCAN single point with Bader charges (11 atoms, 392 k-points): 13 s on 16 vCPUs (AMD EPYC)."]}}